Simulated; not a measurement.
{"formula": "PtAs2", "space_group": "Pnnm", "property": "band gap", "method": {"name": "HSE06, without phonons or spin–orbit coupling, but for the values that name the coupling", "program": "dft", "known_error": "In our tests HSE06 closed several narrow gaps, of up to 0.3 eV, and an optical one of 0.75 eV. A zero can also be false where the real crystal has a lower symmetry."}, "caution": "The crystal's structure or ground state is in some doubt; see the notes after the results.", "structure": {"cell": {"a": 4.833, "b": 6.022, "c": 3.855}, "sites": [["Pt", "2a", 0, 0, 0], ["As", "4g", 0.2024, 0.3794, 0]], "relaxed_in": "r²SCAN", "starting_structure": "a calculated one from the Alexandria database"}, "values": {"band_gap_eV": 0.0, "band_gap_with_spin_orbit_eV": 0.0}, "measured": ["Measured on PtAs2 (Pa-3): band gap 0.5 eV.", "Measured on PtAs2 (Pa-3): band gap 0.8 eV (thermal gap)."], "ground_state": {"method": "r²SCAN", "program": "dft", "energy_above_hull_meV_per_atom": 36, "band_gap_eV": 0.0, "band_gap_with_spin_orbit_eV": 0.0, "magnetic_order": "none"}, "notes_on_the_results": {"notes": ["When HSE06 is made self-consistent with spin–orbit coupling, there is still no gap.", "The remaining notes are on the crystal's structure and ground state.", "The crystal lies 36 meV per atom above another structure of this formula, a measured one (COD 9012408) in space group Pa-3."]}, "run_times": {"this_property": ["HSE06 single point with band energies (6 atoms, 180 k-points, bands at 4 k-points): 39 s on 16 vCPUs (Intel Xeon).", "r²SCAN+SOC single point with band energies (6 atoms, 240 k-points, with a search for the band edges over many further k-points): 10 s on 16 vCPUs (Intel Xeon).", "HSE06+SOC single point with band energies (6 atoms, 180 k-points, bands at 3 k-points): 4.2 min on 16 vCPUs (Intel Xeon).", "Together these used 80 vCPU-minutes."]}}